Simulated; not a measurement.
{"formula": "LaIr6Ge6", "space_group": "P6/mmm", "property": "optical response and colour of a metal", "method": {"name": "r²SCAN", "program": "dft", "known_error": "In our tests on 21 metals, its reflectance near 633 nm missed the measured one by 4 percentage points in the median, but by 19 to 28 in copper, TiN and AuAl₂, and in an earlier test by 38 in VN."}, "notes": ["The spectrum is that of independent particles, without local fields or spin–orbit coupling. The free electrons' damping isn't calculated, but taken as 0.1 eV. The transitions between bands are smeared by 0.1 eV, and their lifetimes, which would smooth peaks and dips, are left out.", "A reflectance is a flat surface's at normal incidence, and the colour is that of its mirror reflection in daylight. They and ε are means over polarisations. The film is free-standing and has that mean ε, and the sunlight is AM1.5G. The sphere is far smaller than the wavelength, and a value for a range is a mean over photon energy.", "The lowest plasmon is taken as the first energy at which ε₁ rises through zero with an ε₂ under 2, or under 5 if that zero is sharp. The strongest peak of energy loss can lie far higher. Over 8 eV ε₁ often grazes zero, so the plasmon can be many eV wide, and another zero could have counted. Its energy hasn't been tested against measurement."], "caution": "Some of these results are doubtful; see the notes after them.", "values": {"unscreened_plasma_energy_of_free_electrons_eV": 4.69, "least_unscreened_plasma_energy_over_polarisations_eV": 2.12, "polarisation_of_plasmon_and_onset": "along c", "lowest_plasmon_eV": 18.02, "interband_onset_eV": null, "reflectance_percent": {"450 nm": 49, "550 nm": 57, "633 nm": 56, "650 nm": 56}, "permittivity_at_633_nm": {"ε1": 6.1, "ε2": 18}, "interband_ε2": {"0.5 eV": 71, "0.75 eV": 18, "1 eV": 13, "1.25 eV": 18, "1.5 eV": 21, "2 eV": 18, "3 eV": 15, "5 eV": 10}, "colour_CIELAB": {"L*": 80, "a*": -4, "b*": 5, "C*": 7}, "sunlight_absorbed_by_an_opaque_piece_percent": 41, "daylight_through_a_10_nm_film_percent": 21, "width_of_hyperbolic_range_eV": 0.53, "absorption_of_a_small_sphere_in_water_um2_per_um3": {"400 to 700 nm": 14, "700 to 1350 nm": 2.9}, "mean_interband_ε2_from_800_to_2500_nm": 22}, "structure": {"cell": {"a": 5.56, "c": 7.959}, "sites": [["La", "1a", 0, 0, 0], ["Ir", "6i", 0.5, 0, 0.2544], ["Ge", "2c", "1/3", "2/3", 0], ["Ge", "2d", "1/3", "2/3", 0.5], ["Ge", "2e", 0, 0, 0.3472]], "relaxed_in": "r²SCAN", "starting_structure": "a guess, made by putting other elements into a known structure and scaling its cell"}, "ground_state": {"method": "r²SCAN", "program": "dft", "energy_above_hull_meV_per_atom": 203, "magnetic_order": "none"}, "notes_on_the_results": {"notes": ["The free electrons' plasma energy is 4.69 eV (2.1 across c and 7.6 along c). The plasmon is given for light polarised along c, where the crystal conducts best. That polarisation's ε₁ first rises through zero at 2.98 eV, but with an ε₂ of 9.8 that is too damped to count as a plasmon. The lowest zero that is sharp, or has little loss, is the plasmon at 18.02 eV.", "Up to 8 eV, the mean ε₂ of the transitions between bands has a local peak of 24 at 2.4 eV. For light polarised along c, the ε₂ of the transitions between bands is already over 1 at 0.3 eV, the lowest energy that is looked at, so no onset is given. A clear window, in which it stays under 1 just above the plasmon, is looked for only where the plasmon lies under 5 eV.", "At 633 nm, by axis, ε is 15 + 21i across c and −11 + 12i along c. Depending on the polarisation, it reflects 49% across c and 68% along c, a contrast of 19 points.", "The absorption of a small sphere of it in water has no strong, clear peak between 0.5 and 5 eV, but rises to 41 μm² per μm³ by 5 eV. The sphere's plasmon needs ε₁ near −3.5 and a small ε₂.", "From 0.82 eV to 1.35 eV the crystal is hyperbolic: ε₁ is negative for one polarisation and positive for another, and in both larger in size than ε₂. The loss matters least at 0.96 eV, where ε is 22 + 12i across c and −77 + 20i along c. Its lower end is set by the positive ε₁, and just beyond it ε is 11 + 12i across c. Its upper end is set by the positive ε₁, and just beyond it ε is 24 + 24i across c.", "Its free electrons move almost only along one direction. Such a metal often opens a gap by a Peierls distortion, which needs a larger cell or less symmetry than the relaxation allows. r²SCAN misplaces the f levels of La, so the transitions from or to them are unreliable.", "The remaining notes are on the crystal's structure and ground state.", "Spin–orbit coupling takes the ground state's density of states at the Fermi level from 0.24 to 0.30 per eV per atom."]}, "run_times": {"this_property": ["r²SCAN single point with independent-particle optics (13 atoms, 384 k-points, 206 bands, k·p interpolation between the k-points): 2.5 min on 4 vCPUs (AMD EPYC)."]}}